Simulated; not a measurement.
{"formula": "Sc2SbTe", "space_group": "R3m", "property": "orbital make-up of the electronic states", "method": {"name": "r²SCAN+rVV10, with Löwdin's projections of the states", "program": "our DFT code", "known_error": "In our tests on 61 crystals, our DFT code and VASP agreed within 0.05 eV on a centre and 1 point on a share nine times in ten, but another choice of orbitals often changes a share by 10 to 60% of itself, and typically moves a centre by 0.1 eV, or by 0.3 for an early metal's d and 0.7 for a metal's p."}, "notes": ["Our DFT code projects the states on free atoms' orbitals, made orthogonal by Löwdin's method, and our own script averages over energy, so counts and shares are approximate.", "A shell's centre is the mean energy of the middle 80% of its filled states, over all its element's atoms, and its marks are the means around their 10% and 90% points. Its count includes its share of the bonds, so a formally empty shell has one too.", "Energies are from the Fermi level, and states are counted down to −17 eV. A shell may have gaps between its marks, so its centre is a mean and needn't be a level. Weight in a distant band can pull a mark far out, and the centre too.", "Densities of states are of both spins, and are converged to about 5%, except beside narrow peaks and in dips. Those at the Fermi level are averaged over about 0.1 eV, so beside a steep edge they take in its tail.", "The rest of the states lies in shells that aren't named, such as most elements' outer s, or in no orbital, as between the atoms. Most metals' empty p shells aren't projected on, so their neighbours' counts and shares take in part of that weight.", "The d shell of Sc is wide enough to take in part of the neighbours' states, so its weight in the filled states and at the Fermi level can be too high.", "These states are calculated without spin–orbit coupling, which would split Sb 5p and Te 5p."], "caution": "The crystal's structure or ground state is in some doubt; see the notes after the results.", "values": {"filled_shells": {"Sc 3d": {"electrons_per_atom": 1.9, "centre_eV": -2.43, "lower_mark_eV": -6.6, "upper_mark_eV": -0.2}, "Sb 5s": {"electrons_per_atom": 1.6, "centre_eV": -9.86, "lower_mark_eV": -10.5, "upper_mark_eV": -8.4}, "Sb 5p": {"electrons_per_atom": 4.0, "centre_eV": -2.98, "lower_mark_eV": -4.9, "upper_mark_eV": -1.7}, "Te 5s": {"electrons_per_atom": 1.7, "centre_eV": -12.29, "lower_mark_eV": -12.8, "upper_mark_eV": -11.0}, "Te 5p": {"electrons_per_atom": 4.7, "centre_eV": -3.93, "lower_mark_eV": -5.4, "upper_mark_eV": -2.3}}, "states_at_the_fermi_level_per_eV_per_atom": 0.76, "mean_states_per_eV_per_atom_in_ranges_from_the_fermi_level": {"−1.5 to 0 eV": 0.24, "−0.3 to 0 eV": 0.59, "0 to 0.3 eV": 0.65, "0 to 1.5 eV": 0.91}, "shares_at_the_fermi_level_percent": {"Sc 3d": 87, "Sb 5p": 2, "Te 5p": 2, "the rest": 10}, "states_at_the_fermi_level_per_eV_per_atom_of_its_element": {"Sc 3d": 1.32, "Sb 5s": 0.004, "Sb 5p": 0.052, "Te 5s": 0.004, "Te 5p": 0.048}}, "structure": {"cell": {"a": 4.067, "c": 21.313}, "sites": [["Sc", "3a", 0, 0, 0], ["Sc", "3a", 0, 0, 0.1775], ["Sb", "3a", 0, 0, 0.5866], ["Te", "3a", 0, 0, 0.7569]], "relaxed_in": "r²SCAN+rVV10", "starting_structure": "a calculated one from the Alexandria database"}, "ground_state": {"method": "r²SCAN+rVV10", "program": "our DFT code", "energy_above_hull_meV_per_atom": 92, "magnetic_order": "none"}, "notes_on_the_results": {"notes": ["Within 1.5 eV of the Fermi level the density of states, per eV and atom and averaged over about 0.1 eV, is highest (1.57) at the upper end of that range. Within 1.5 eV of the Fermi level it is lowest (0.034) at −0.80 eV.", "The remaining notes are on the crystal's structure and ground state.", "The crystal lies 92 meV per atom above another structure of this formula, one built by analogy with a form of Sc₂CTe, in space group P6_3/mmc."]}, "run_times": {"this_property": ["Our DFT code, r²SCAN+rVV10 single point with density of states (4 atoms, 10×10×10 k-mesh, 19×19×19 k-mesh for the density of states): 26 s on 16 vCPUs (AMD EPYC)."]}}